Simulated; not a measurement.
{"formula": "Ti3Rh2Zn", "space_group": "P4/mmm", "property": "Bader charges", "method": {"name": "r²SCAN, with Bader's analysis of the density", "program": "our DFT code", "known_error": "In our tests on over 100 crystals, our DFT code's and VASP's mean charges of an element differed by 0.01 e in the median, and by about 0.3 e at most, in perchlorates, where our DFT code's match a calculation with all the electrons."}, "notes": ["Sites are numbered by element in the order of the structure's list, and are given only where an element's atoms differ by 0.05 e or more.", "A Bader charge is not an oxidation state: in a salt it's usually smaller, and in an alloy it also counts how the atoms share the space.", "Our own script averages the atoms' charges, and gives any maximum of the density on a bond between two like atoms of a non-metal or metalloid to those atoms.", "Electrons between the atoms, as in an electride, count as an atom's unless the density has a maximum there."], "values": {"mean_charges_e": {"Ti": 1.35, "Rh": -1.55, "Zn": -0.96}, "charges_of_unlike_sites_e": {"Ti1": 1.44, "Ti2": 1.31}, "mean_basin_volumes_Å3": {"Ti": 10.2, "Rh": 20.5, "Zn": 17.7}}, "structure": {"cell": {"a": 3.154, "c": 8.986}, "sites": [["Ti", "1a", 0, 0, 0], ["Ti", "2g", 0, 0, 0.3287], ["Rh", "2h", 0.5, 0.5, 0.1668], ["Zn", "1d", 0.5, 0.5, 0.5]], "relaxed_in": "r²SCAN", "starting_structure": "a calculated one from the Alexandria database"}, "ground_state": {"method": "r²SCAN", "program": "our DFT code", "energy_above_hull_meV_per_atom": 71, "magnetic_order": "none"}, "run_times": {"this_property": ["Our DFT code, r²SCAN single point with Bader charges (6 atoms, 968 k-points): 16 s on 4 vCPUs (AMD EPYC)."]}}